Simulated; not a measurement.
{"formula": "LaPd2As2", "space_group": "I4/mmm", "property": "sound speeds, the Debye temperature, and rough estimates of the thermal conductivity", "method": {"name": "Christoffel's equation for sound, starting from the crystal as relaxed in r²SCAN+D4", "program": "dft", "run_in": "r²SCAN+D4", "by_quantity": ["Debye temperature, longitudinal speed of sound, transverse speed of sound: r²SCAN+D4, from the elastic constants"], "in_general": "The elastic constants, from strained cells in the ground state's own method, give the speeds and the Debye temperature. Cahill's model gives the conductivity of a glass, and Slack's formula a rough one for the crystal, with no scattering calculated and the anharmonicity guessed from Poisson's ratio. In our test on 51 measured crystals, with r²SCAN's elastic constants, Slack's was typically off by a factor of 2.6, either way. The ground state's own program gives the stresses. Our own scripts fit the elastic constants to them, and apply the published formulas."}, "values": {"longitudinal_sound_speed_of_a_polycrystal_in_km/s": 4.49, "shear_sound_speed_of_a_polycrystal_in_km/s": 2.23, "Debye_mean_of_the_sound_speeds_in_km/s": 2.49, "highest_sound_speed_in_any_direction_in_km/s": 4.69, "lowest_sound_speed_in_any_direction_in_km/s": 1.84, "acoustic_impedance_of_a_polycrystal_in_MRayl": 38.6, "Debye_temperature_from_the_elastic_constants_in_K": 276, "least_lattice_thermal_conductivity_at_300_K_by_Cahill's_model_in_W/(m_K)": 0.64, "lattice_thermal_conductivity_at_300_K_by_Slack's_formula_in_W/(m_K)": null}, "structure": {"cell": {"a": 4.317, "c": 10.399}, "sites": [["La", "2a", 0, 0, 0], ["Pd", "4d", 0, 0.5, 0.25], ["As", "4e", 0, 0, 0.3798]], "relaxed_in": "r²SCAN+D4", "starting_structure": "a calculated one from the Materials Project"}, "notes_on_the_results": {"notes": ["Sound, from the elastic constants by the DFT code's r²SCAN+D4: in a polycrystal 4.49 km/s lengthwise and 2.23 in shear, from a bulk modulus of 116 GPa, a shear modulus of 42.8 GPa and a density of 8.59 g/cm³. Its acoustic impedance is 38.6 MRayl.", "The three waves' speeds in km/s are 4.53, 2.52 and 1.92 along a; 4.34, 2.52 and 2.52 along c. Over all directions they range from 1.84 to 4.69.", "Debye temperature: 276 K, from a mean speed of 2.49 km/s, which is over the single crystal's directions and weights the slowest waves most.", "Cahill's model gives 0.64 W/(m K) at 300 K for the conductivity that its lattice would have as a glass, which is roughly the least that it could have.", "In r²SCAN+D4 it is a metal, whose electrons carry and scatter heat, so Slack's estimate is left out.", "A scan of these strained cells with the program dftd4 found no sharp step in D4."]}, "run_times": {"this_calculation": ["r²SCAN+D4 relaxation in a fixed cell for the elastic constants, 5 runs (5 atoms, 16×16×16 k-mesh): from 16 s (2 steps) to 3.2 min (5 steps) on 16 vCPUs, summing to 7.5 min.", "dftd4, D4 dispersion coefficients under strain (5 atoms): 1 s on 4 vCPUs (AMD EPYC).", "Together these used 2.0 vCPU-hours."]}}